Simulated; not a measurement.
{"formula": "GaAl2", "space_group": "Pnma", "property": "electric field gradients and quadrupole couplings", "method": {"name": "r²SCAN", "program": "dft", "known_error": "In our tests on 74 crystals, 83 quadrupole couplings of various elements lay typically 10% from the measured ones, and within 25% four times in five, though small ones can be far off."}, "notes": ["The gradients are for atoms at rest. Vzz is the tensor's principal value of largest size. A coupling is the size of eQVzz/h, for the isotope's tabulated quadrupole moment Q (Stone, IAEA, INDC(NDS)-0833, 2021). A site's number counts its element's sites in the structure's order."], "caution": "Some of these results are doubtful; see the notes after them.", "structure": {"cell": {"a": 5.765, "b": 3.914, "c": 8.65}, "sites": [["Ga", "4c", 0.13, 0.25, 0.0893], ["Al", "4c", 0.12, 0.25, 0.7497], ["Al", "4c", 0.1306, 0.25, 0.4203]], "relaxed_in": "r²SCAN", "starting_structure": "a calculated one from the Alexandria database"}, "values": {"sites": {"Ga": {"Vzz_1e21_V_per_m2": null}, "Al1": {"Vzz_1e21_V_per_m2": 0.53, "asymmetry": 0.91, "Vzz_axis": "at 45° to its shortest bond (to Ga)", "isotope": "27Al", "quadrupole_coupling_size_MHz": 1.86, "highest_NQR_line_MHz": 0.5}, "Al2": {"Vzz_1e21_V_per_m2": 0.6, "asymmetry": 0.3, "Vzz_axis": "at 49° to its shortest bond (to Ga)", "isotope": "27Al", "quadrupole_coupling_size_MHz": 2.12, "highest_NQR_line_MHz": 0.626}}}, "ground_state": {"method": "r²SCAN", "program": "dft", "energy_above_hull_meV_per_atom": 66, "magnetic_order": "none"}, "notes_on_the_results": {"notes": ["In 10²¹ V/m², Vzz comes out as +1.64 (asymmetry 0.18) at Ga. That isn't given as a value, since it changes much with the k-points.", "At Al1, a coarser mesh of k-points changes the gradient by 16%.", "At Al2, a coarser mesh of k-points changes the gradient by 15%.", "By Löwdin's projections, Al1's p orbital along the axis of Vzz holds 0.63 electrons, and the two across it 0.66 each on average; Al2's p orbital along the axis of Vzz holds 0.62 electrons, and the two across it 0.65 each on average. These counts move charge from anions to cations, so they compare only between sites with like neighbours, and to about 0.03 electron. In our tests an imbalance of under 0.2 electron followed the gradient poorly.", "Where the asymmetry is near 1, Vzz's sign and axis say little."]}, "run_times": {"this_property": ["r²SCAN single point with electric field gradients (12 atoms, 972 k-points): 5 s on 16 vCPUs (AMD EPYC).", "r²SCAN single point with electric field gradients (12 atoms, 432 k-points): 12 s on 4 vCPUs (AMD EPYC).", "r²SCAN single point (12 atoms, 432 k-points): 20 s on 4 vCPUs (AMD EPYC).", "Together these used 3.5 vCPU-minutes."]}}